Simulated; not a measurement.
{"series": "Core levels of the compounds MBr4, as free molecules", "what_changes": "the central atom M", "about": "These values are gathered from the members' own records, and the series may have further members that aren't given here. A pair of members is compared in the methods that have both. The methods disagree on it if two put it in opposite orders, each by more than any stated margin, and it's otherwise too close to tell if one is within that margin. Signs are counted likewise. A percentage is null where the mean size is within the margin. Agreement between methods doesn't show that they're right.", "quantities": [{"quantity": "Br 3d5/2 binding energy from the vacuum level, in eV", "methods_and_checks": ["Plane-wave PAW DFT in VASP 6.6.1, as the difference of total energies with and without a core hole, corrected on a surface for the hole's periodic images. Each functional takes the same structure, which r²SCAN+rVV10 in our DFT code relaxed, mostly from a learned potential's proposal. Each element's binding energies are tied to one measured line, so the functionals' agreement on their size shows little, and it's their changes between members that test them. The runs have a frozen core, and on our test molecules r²SCAN's 2p shifts of Al, Si, P and S were on average 6 to 7% larger than all-electron PySCF's, by up to 0.6 eV, and some metals' were off by as large a share or more. A small shift whose initial- and final-state parts nearly cancel can be off by a larger one. A member with unlike atoms of an element gives the sort that its note names. Unless the quantity names an element, that atom can be of another element from one member to the next, as the one that binds comes first. Outside metals each face has its own zero, its vacuum level, so a change of binding energy between faces includes that of their potentials, and spectra wouldn't show it as it stands. Members can differ in their site and coverage, and their own records have the known errors."], "members": [{"member": "SiBr4", "note": "3d5/2 of Br bonded to Si", "r²SCAN": 76.54, "HSE06": 76.55, "RPBE": 76.44, "PBEsol": 76.52}, {"member": "TiBr4", "note": "3d5/2 of Br bonded to Ti", "r²SCAN": 76.04, "HSE06": 76.08, "RPBE": 75.95, "PBEsol": 76.05}, {"member": "GeBr4", "note": "3d5/2 of Br bonded to Ge", "r²SCAN": 76.39, "HSE06": 76.41, "RPBE": 76.3, "PBEsol": 76.38}, {"member": "ZrBr4", "note": "3d5/2 of Br bonded to Zr; its sort is unchecked against measurements", "r²SCAN": 76.07, "HSE06": 76.1, "RPBE": 75.98, "PBEsol": 76.07}, {"member": "SnBr4", "note": "3d5/2 of Br bonded to Sn", "r²SCAN": 76.25, "HSE06": 76.26, "RPBE": 76.15, "PBEsol": 76.24}, {"member": "HfBr4", "note": "3d5/2 of Br bonded to Hf; its sort is unchecked against measurements", "r²SCAN": 76.18, "HSE06": 76.2, "RPBE": 76.09, "PBEsol": 76.18}], "agreement": {"margin": 0.1, "all methods": {"on_each_member's_sign": {"agree": 6, "disagree": 0}, "on_each_pair's_order": {"agree": 12, "disagree": 0, "too_close_to_tell": 3}}, "HSE06 against r²SCAN": {"on_each_member's_sign": {"agree": 6, "disagree": 0}, "on_each_pair's_order": {"agree": 12, "disagree": 0, "too_close_to_tell": 3}, "mean_difference": 0.0217, "mean_absolute_difference_as_percent_of_the_mean_size": 0.0, "mean_absolute_difference_in_changes_between_members_as_percent_of_their_mean_size": 5.9}, "RPBE against r²SCAN": {"on_each_member's_sign": {"agree": 6, "disagree": 0}, "on_each_pair's_order": {"agree": 13, "disagree": 0, "too_close_to_tell": 2}, "mean_difference": -0.0933, "mean_absolute_difference_as_percent_of_the_mean_size": 0.1, "mean_absolute_difference_in_changes_between_members_as_percent_of_their_mean_size": 2.3}, "PBEsol against r²SCAN": {"on_each_member's_sign": {"agree": 6, "disagree": 0}, "on_each_pair's_order": {"agree": 13, "disagree": 0, "too_close_to_tell": 2}, "mean_difference": -0.005, "mean_absolute_difference_as_percent_of_the_mean_size": 0.0, "mean_absolute_difference_in_changes_between_members_as_percent_of_their_mean_size": 5.4}}}]}